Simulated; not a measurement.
{"formula": "Sr3Co2Sn7", "space_group": "Cmmm", "property": "orbital make-up of the electronic states", "method": {"name": "r²SCAN, with Löwdin's projections of the states", "program": "our DFT code", "known_error": "In our tests on 61 crystals, our DFT code and VASP agreed within 0.05 eV on a centre and 1 point on a share nine times in ten, but another choice of orbitals often changes a share by 10 to 60% of itself, and typically moves a centre by 0.1 eV, or by 0.3 for an early metal's d and 0.7 for a metal's p."}, "notes": ["Our DFT code projects the states on free atoms' orbitals, made orthogonal by Löwdin's method, and our own script averages over energy, so counts and shares are approximate.", "A shell's centre is the mean energy of the middle 80% of its filled states, over all its element's atoms, and its marks are the means around their 10% and 90% points. Its count includes its share of the bonds, so a formally empty shell has one too.", "Energies are from the Fermi level, and states are counted down to −12 eV, or −17 for Sn 5s and Sn 5p. A shell may have gaps between its marks, so its centre is a mean and needn't be a level. Weight in a distant band can pull a mark far out, and the centre too.", "Densities of states are of both spins, and are converged to about 5%, except beside narrow peaks and in dips. Those at the Fermi level are averaged over about 0.1 eV, so beside a steep edge they take in its tail.", "The rest of the states lies in shells that aren't named, such as most elements' outer s, or in no orbital, as between the atoms. Most metals' empty p shells aren't projected on, so their neighbours' counts and shares take in part of that weight.", "The empty d shell of Sr is projected on for the shares, and not for the counts.", "The d shell of Sr is wide enough to take in part of the neighbours' states, so its weight at the Fermi level can be too high.", "These states are calculated without spin–orbit coupling, which would split Sn 5p.", "The remaining notes are on the crystal's structure and ground state.", "r²SCAN puts the magnetic metals Cr, Fe and Co too low in energy beside many of their compounds, so one that has been made can seem unstable, most of all where that element is among its competing phases. r²SCAN puts grey tin, the reference for Sn, about 0.1 eV per atom too far below white tin, the metal (against the real difference in Mehl et al., arXiv:2010.07168). So a metal's formation energy can be about 0.1 eV too high for each Sn atom, as our fit to measured intermetallics also finds, with a wide scatter. That changes its energy above the hull only where elemental Sn is a competing phase.", "r²SCAN can give a metal moments that are too large, or that the real one lacks, and can choose the wrong order."], "values": {"filled_shells": {"Co 3d": {"electrons_per_atom": 8.0, "centre_eV": -1.71, "lower_mark_eV": -3.0, "upper_mark_eV": -0.6}, "Sn 5s": {"electrons_per_atom": 1.6, "centre_eV": -7.28, "lower_mark_eV": -9.3, "upper_mark_eV": -3.4}, "Sn 5p": {"electrons_per_atom": 3.0, "centre_eV": -2.53, "lower_mark_eV": -6.3, "upper_mark_eV": -0.6}}, "states_at_the_fermi_level_per_eV_per_atom": 0.54, "mean_states_per_eV_per_atom_in_ranges_from_the_fermi_level": {"−1.5 to 0 eV": 0.75, "−0.3 to 0 eV": 0.45, "0 to 0.3 eV": 0.67, "0 to 1.5 eV": 0.44}, "shares_at_the_fermi_level_percent": {"Sn 5p": 42, "Co 3d": 32, "Sr 4d": 14, "Sn 5s": 8, "the rest": 4}, "states_at_the_fermi_level_per_eV_per_atom_of_its_element": {"Sr 4d": 0.29, "Co 3d": 1.04, "Sn 5s": 0.072, "Sn 5p": 0.39}}, "structure": {"cell": {"a": 4.669, "b": 27.87, "c": 4.725}, "sites": [["Sr", "2a", 0, 0, 0], ["Sr", "4j", 0, 0.3156, 0.5], ["Co", "4i", 0, 0.1272, 0], ["Sn", "2c", 0.5, 0, 0.5], ["Sn", "4i", 0, 0.2171, 0], ["Sn", "4i", 0, 0.4088, 0], ["Sn", "4j", 0, 0.0892, 0.5]], "relaxed_in": "r²SCAN", "starting_structure": "a calculated one from the Alexandria database"}, "ground_state": {"method": "r²SCAN", "program": "our DFT code", "energy_above_hull_meV_per_atom": 92, "magnetic_order": "antiferromagnetic"}, "notes_on_the_results": {"notes": ["Within 1.5 eV of the Fermi level the density of states, per eV and atom and averaged over about 0.1 eV, is highest (1.22) at −0.75 eV. Within 1.5 eV of the Fermi level it is lowest (0.26) at +0.85 eV."]}, "run_times": {"this_property": ["Our DFT code, r²SCAN single point with density of states, 2 runs (24 atoms, 256 k-points, 1,372-point k-mesh for the density of states, spin-polarised): 5.1 to 6.8 min each on 16 vCPUs (AMD EPYC).", "Of these, the runs added for the analysis of the shells (methods run: r²SCAN) used 1.8 vCPU-hours.", "Of these, the runs added for the analysis of the Fermi level (methods run: r²SCAN) used 82 vCPU-minutes.", "A calculation may also rest on runs that weren't added for it."]}}